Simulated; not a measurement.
{"series": "The ions of M(allyl)(CO), in the gas", "what_changes": "the central atom, M", "about": "These values are gathered from the members' own records, and the series may have further members that aren't given here. A pair of members is compared in the methods that have both. The methods disagree on it if two put it in opposite orders, each by more than any stated margin, and it's otherwise too close to tell if one is within that margin. Signs are counted likewise. A percentage is null where the mean size is within the margin. Agreement between methods doesn't show that they're right.", "quantities": [{"quantity": "the vertical ionisation energy, in eV", "methods_and_checks": ["Single points in PySCF, in a triple-zeta basis with diffuse functions (quadruple zeta for CCSD(T)), on ωB97X-D3(BJ) structures, with a shared spin–orbit shift and, unless the value is vertical, zero-point energy. A member may never have been made. The check that follows covers only the members that are marked as within it. On 24 measured vertical ionisation energies of transition metals' compounds (d⁰ and d¹⁰ halides and oxides, metallocenes and two carbonyls), ωB97M-V is off by a mean of 0.22 eV (2.3%), which passes the limit of 5% that was set beforehand, as do its trends."], "members": [{"member": "Mo(allyl)(CO)", "note": "The quartet of Mo(allyl)(CO) lies too close to its doublet to be sure of its spin. In the reference determinant of B2GP-PLYP-D3(BJ), Mo(allyl)(CO) is a mixture of spins (⟨S²⟩ is 0.90, against 0.75 for a pure doublet), which makes B2GP-PLYP-D3(BJ) less sure.", "ωB97M-V": 6.69, "PBE0-D3(BJ)": 6.73, "r²SCAN-D4": 6.75, "B2GP-PLYP-D3(BJ)": 6.83, "CCSD(T)": 6.85}, {"member": "Ru(allyl)(CO)", "ωB97M-V": 7.55, "PBE0-D3(BJ)": 7.58, "r²SCAN-D4": 7.68, "B2GP-PLYP-D3(BJ)": 7.76, "CCSD(T)": 7.64}, {"member": "Co(allyl)(CO)", "note": "In ωB97M-V, Co(allyl)(CO)⁺ at the neutral's structure is a mixture of spins (⟨S²⟩ is 1.19, against 0.75 for a pure doublet), and no energy is corrected for that.", "ωB97M-V": 6.99, "PBE0-D3(BJ)": 7.08, "r²SCAN-D4": 7.15, "B2GP-PLYP-D3(BJ)": 7.22, "CCSD(T)": 7.08}, {"member": "Rh(allyl)(CO)", "ωB97M-V": 7.5, "PBE0-D3(BJ)": 7.55, "r²SCAN-D4": 7.64, "B2GP-PLYP-D3(BJ)": 7.8, "CCSD(T)": 7.69}, {"member": "Ir(allyl)(CO)", "ωB97M-V": 7.49, "PBE0-D3(BJ)": 7.59, "r²SCAN-D4": 7.66, "B2GP-PLYP-D3(BJ)": 7.8, "CCSD(T)": 7.76}], "agreement": {"margin": 0.05, "all methods": {"on_each_member's_sign": {"agree": 5, "disagree": 0}, "on_each_pair's_order": {"agree": 7, "disagree": 1, "too_close_to_tell": 2}}, "PBE0-D3(BJ) against ωB97M-V": {"on_each_member's_sign": {"agree": 5, "disagree": 0}, "on_each_pair's_order": {"agree": 7, "disagree": 0, "too_close_to_tell": 3}, "mean_difference": 0.062, "mean_absolute_difference_as_percent_of_the_mean_size": 0.9, "mean_absolute_difference_in_changes_between_members_as_percent_of_their_mean_size": 8.5}, "r²SCAN-D4 against ωB97M-V": {"on_each_member's_sign": {"agree": 5, "disagree": 0}, "on_each_pair's_order": {"agree": 7, "disagree": 0, "too_close_to_tell": 3}, "mean_difference": 0.132, "mean_absolute_difference_as_percent_of_the_mean_size": 1.8, "mean_absolute_difference_in_changes_between_members_as_percent_of_their_mean_size": 11.2}, "B2GP-PLYP-D3(BJ) against ωB97M-V": {"on_each_member's_sign": {"agree": 5, "disagree": 0}, "on_each_pair's_order": {"agree": 7, "disagree": 0, "too_close_to_tell": 3}, "mean_difference": 0.238, "mean_absolute_difference_as_percent_of_the_mean_size": 3.3, "mean_absolute_difference_in_changes_between_members_as_percent_of_their_mean_size": 19.3}, "CCSD(T) against ωB97M-V": {"on_each_member's_sign": {"agree": 5, "disagree": 0}, "on_each_pair's_order": {"agree": 7, "disagree": 1, "too_close_to_tell": 2}, "mean_difference": 0.16, "mean_absolute_difference_as_percent_of_the_mean_size": 2.2, "mean_absolute_difference_in_changes_between_members_as_percent_of_their_mean_size": 20.6}}}, {"quantity": "the adiabatic ionisation energy, in eV", "methods_and_checks": ["Single points in PySCF, in a triple-zeta basis with diffuse functions (quadruple zeta for CCSD(T)), on ωB97X-D3(BJ) structures, with a shared spin–orbit shift and, unless the value is vertical, zero-point energy. A member may never have been made. Each ion has the lowest form that any start reached. Other isomers weren't searched for, and may lie lower. The check that follows covers only the members that are marked as within it. On 23 measured adiabatic ionisation energies of transition metals' compounds (small oxides, carbonyls, Cp compounds and three monofluorides), ωB97M-V is off by a mean of 0.22 eV (2.9%), which passes the limit of 5% that was set beforehand, as do its trends."], "members": [{"member": "Mo(allyl)(CO)", "note": "The methods disagree on the spin of Mo(allyl)(CO)⁺: the triplet is lower in r²SCAN-D4 and B2GP-PLYP-D3(BJ), by up to 0.05 eV. The relaxed Mo(allyl)(CO)⁺ is taken as the quintet in every method. CCSD(T) is unsure, since its triples move it by 0.62 eV for this value. Its own record has more doubts.", "ωB97M-V": 6.28, "PBE0-D3(BJ)": 6.51, "r²SCAN-D4": 6.66, "B2GP-PLYP-D3(BJ)": 6.66, "CCSD(T)": 6.56}, {"member": "Ru(allyl)(CO)", "ωB97M-V": 6.96, "PBE0-D3(BJ)": 7.02, "r²SCAN-D4": 7.01, "B2GP-PLYP-D3(BJ)": 6.96, "CCSD(T)": 6.92}, {"member": "Co(allyl)(CO)", "note": "In ωB97M-V, Co(allyl)(CO)⁺ is a mixture of spins (⟨S²⟩ is 0.99, against 0.75 for a pure doublet), and no energy is corrected for that.", "ωB97M-V": 6.77, "PBE0-D3(BJ)": 6.92, "r²SCAN-D4": 7.02, "B2GP-PLYP-D3(BJ)": 7.09, "CCSD(T)": 6.85}, {"member": "Rh(allyl)(CO)", "ωB97M-V": 7.26, "PBE0-D3(BJ)": 7.38, "r²SCAN-D4": 7.53, "B2GP-PLYP-D3(BJ)": 7.65, "CCSD(T)": 7.5}, {"member": "Ir(allyl)(CO)", "ωB97M-V": 7.28, "PBE0-D3(BJ)": 7.45, "r²SCAN-D4": 7.55, "B2GP-PLYP-D3(BJ)": 7.65, "CCSD(T)": 7.57}], "agreement": {"margin": 0.05, "all methods": {"on_each_member's_sign": {"agree": 5, "disagree": 0}, "on_each_pair's_order": {"agree": 8, "disagree": 1, "too_close_to_tell": 1}}, "PBE0-D3(BJ) against ωB97M-V": {"on_each_member's_sign": {"agree": 5, "disagree": 0}, "on_each_pair's_order": {"agree": 9, "disagree": 0, "too_close_to_tell": 1}, "mean_difference": 0.146, "mean_absolute_difference_as_percent_of_the_mean_size": 2.1, "mean_absolute_difference_in_changes_between_members_as_percent_of_their_mean_size": 15.7}, "r²SCAN-D4 against ωB97M-V": {"on_each_member's_sign": {"agree": 5, "disagree": 0}, "on_each_pair's_order": {"agree": 8, "disagree": 0, "too_close_to_tell": 2}, "mean_difference": 0.244, "mean_absolute_difference_as_percent_of_the_mean_size": 3.5, "mean_absolute_difference_in_changes_between_members_as_percent_of_their_mean_size": 27.3}, "B2GP-PLYP-D3(BJ) against ωB97M-V": {"on_each_member's_sign": {"agree": 5, "disagree": 0}, "on_each_pair's_order": {"agree": 8, "disagree": 1, "too_close_to_tell": 1}, "mean_difference": 0.292, "mean_absolute_difference_as_percent_of_the_mean_size": 4.2, "mean_absolute_difference_in_changes_between_members_as_percent_of_their_mean_size": 33.7}, "CCSD(T) against ωB97M-V": {"on_each_member's_sign": {"agree": 5, "disagree": 0}, "on_each_pair's_order": {"agree": 9, "disagree": 0, "too_close_to_tell": 1}, "mean_difference": 0.17, "mean_absolute_difference_as_percent_of_the_mean_size": 2.7, "mean_absolute_difference_in_changes_between_members_as_percent_of_their_mean_size": 34.5}}}, {"quantity": "the adiabatic electron affinity, in eV", "methods_and_checks": ["Single points in PySCF, in a triple-zeta basis with diffuse functions (quadruple zeta for CCSD(T)), on ωB97X-D3(BJ) structures, with a shared spin–orbit shift and, unless the value is vertical, zero-point energy. A member may never have been made. Each ion has the lowest form that any start reached. Other isomers weren't searched for, and may lie lower. The check that follows covers only the members that are marked as within it. On 36 measured adiabatic electron affinities of transition metals' compounds (mostly oxides and carbonyls, with only two halides), ωB97M-V is off by a mean of 0.20 eV (9.8%), which passes the limit of 12% that was set beforehand, as do its trends."], "members": [{"member": "Mo(allyl)(CO)", "note": "The methods disagree on the spin of Mo(allyl)(CO)⁻: the quintet is lower in ωB97M-V, by up to 0.03 eV. The relaxed Mo(allyl)(CO)⁻ is taken as the triplet in every method. The quartet of Mo(allyl)(CO) lies too close to its doublet to be sure of its spin. Its own record has more doubts.", "ωB97M-V": 0.81, "PBE0-D3(BJ)": 0.93, "r²SCAN-D4": 1.0, "B2GP-PLYP-D3(BJ)": 0.91, "CCSD(T)": 1.02}, {"member": "Ru(allyl)(CO)", "note": "ωB97M-V is 0.44 eV from CCSD(T) for this value, so the main value is unsure. The triplet of Ru(allyl)(CO)⁻ lies too close to its singlet to be sure of its spin.", "ωB97M-V": 0.83, "PBE0-D3(BJ)": 0.94, "r²SCAN-D4": 1.08, "B2GP-PLYP-D3(BJ)": 1.42, "CCSD(T)": 1.27}, {"member": "Co(allyl)(CO)", "note": "In the reference determinant of CCSD(T), Co(allyl)(CO)⁻ is a mixture of spins (⟨S²⟩ is 1.27, against 0.75 for a pure doublet), which makes CCSD(T) and B2GP-PLYP-D3(BJ) less sure.", "ωB97M-V": 0.98, "PBE0-D3(BJ)": 0.99, "r²SCAN-D4": 1.25, "B2GP-PLYP-D3(BJ)": 0.76, "CCSD(T)": 1.28}, {"member": "Rh(allyl)(CO)", "ωB97M-V": 0.78, "PBE0-D3(BJ)": 0.89, "r²SCAN-D4": 1.03, "B2GP-PLYP-D3(BJ)": 0.96, "CCSD(T)": 0.94}, {"member": "Ir(allyl)(CO)", "ωB97M-V": 1.15, "PBE0-D3(BJ)": 1.22, "r²SCAN-D4": 1.35, "B2GP-PLYP-D3(BJ)": 1.25, "CCSD(T)": 1.25}], "agreement": {"margin": 0.05, "all methods": {"on_each_member's_sign": {"agree": 5, "disagree": 0}, "on_each_pair's_order": {"agree": 2, "disagree": 4, "too_close_to_tell": 4}}, "PBE0-D3(BJ) against ωB97M-V": {"on_each_member's_sign": {"agree": 5, "disagree": 0}, "on_each_pair's_order": {"agree": 6, "disagree": 0, "too_close_to_tell": 4}, "mean_difference": 0.084, "mean_absolute_difference_as_percent_of_the_mean_size": 9.2, "mean_absolute_difference_in_changes_between_members_as_percent_of_their_mean_size": 28.6}, "r²SCAN-D4 against ωB97M-V": {"on_each_member's_sign": {"agree": 5, "disagree": 0}, "on_each_pair's_order": {"agree": 7, "disagree": 0, "too_close_to_tell": 3}, "mean_difference": 0.232, "mean_absolute_difference_as_percent_of_the_mean_size": 25.5, "mean_absolute_difference_in_changes_between_members_as_percent_of_their_mean_size": 23.1}, "B2GP-PLYP-D3(BJ) against ωB97M-V": {"on_each_member's_sign": {"agree": 5, "disagree": 0}, "on_each_pair's_order": {"agree": 3, "disagree": 4, "too_close_to_tell": 3}, "mean_difference": 0.15, "mean_absolute_difference_as_percent_of_the_mean_size": 26.2, "mean_absolute_difference_in_changes_between_members_as_percent_of_their_mean_size": 186.8}, "CCSD(T) against ωB97M-V": {"on_each_member's_sign": {"agree": 5, "disagree": 0}, "on_each_pair's_order": {"agree": 4, "disagree": 0, "too_close_to_tell": 6}, "mean_difference": 0.242, "mean_absolute_difference_as_percent_of_the_mean_size": 26.6, "mean_absolute_difference_in_changes_between_members_as_percent_of_their_mean_size": 90.1}}}, {"quantity": "the peak of the total cross section for ionisation by electrons, in Å²", "methods_and_checks": ["The binary-encounter-Bethe (BEB) model, on PySCF's Hartree–Fock orbitals with its threshold moved to DFT's ionisation energy, or on G₀W₀'s levels from ωB97X-D3(BJ). Both have core potentials beyond Ne. On 1 measured peak cross section of a transition metal's compound, BEB on Hartree–Fock's levels is off by 0.30 Å² (2.0%), but that is too few to judge."], "members": [{"member": "Mo(allyl)(CO)", "note": "The quartet of Mo(allyl)(CO) lies too close to its doublet to be sure of its spin. In the reference determinant of B2GP-PLYP-D3(BJ), Mo(allyl)(CO) is a mixture of spins (⟨S²⟩ is 0.90, against 0.75 for a pure doublet), which makes B2GP-PLYP-D3(BJ) less sure.", "BEB on Hartree–Fock's levels": 16.4, "BEB on G₀W₀'s levels": 19.6}, {"member": "Ru(allyl)(CO)", "BEB on Hartree–Fock's levels": 15.9, "BEB on G₀W₀'s levels": 18.8}, {"member": "Co(allyl)(CO)", "note": "Hartree–Fock's electronic state is only partly like DFT's, so the sum on its levels is rougher than usual.", "BEB on Hartree–Fock's levels": 12.7, "BEB on G₀W₀'s levels": 15.5}, {"member": "Rh(allyl)(CO)", "BEB on Hartree–Fock's levels": 16.1, "BEB on G₀W₀'s levels": 18.9}, {"member": "Ir(allyl)(CO)", "BEB on Hartree–Fock's levels": 16.8, "BEB on G₀W₀'s levels": 19.5}], "agreement": {"BEB on G₀W₀'s levels against BEB on Hartree–Fock's levels": {"on_each_member's_sign": {"agree": 5, "disagree": 0}, "on_each_pair's_order": {"agree": 9, "disagree": 1}, "mean_difference": 2.88, "mean_absolute_difference_as_percent_of_the_mean_size": 18.5, "mean_absolute_difference_in_changes_between_members_as_percent_of_their_mean_size": 12.6}}}, {"quantity": "the mean static electronic polarisability, in Å³", "methods_and_checks": ["ωB97M-V without its VV10 term, in PySCF, with all electrons in x2c-TZVPPall and diffuse functions. The polarisability is the electronic part alone, from the dipole in small static fields. The check that follows covers only the members that are marked as within it. On 16 measured polarisabilities (of hydrides, halides, three metallocenes and OsO4), ωB97M-V is off by a mean of 0.31 Å³ (3.6%), which passes the limit of 6% that was set beforehand, as do its trends."], "members": [{"member": "Mo(allyl)(CO)", "note": "The quartet of Mo(allyl)(CO) lies too close to its doublet to be sure of its spin. In the reference determinant of B2GP-PLYP-D3(BJ), Mo(allyl)(CO) is a mixture of spins (⟨S²⟩ is 0.90, against 0.75 for a pure doublet), which makes B2GP-PLYP-D3(BJ) less sure.", "ωB97M-V": 13.9}, {"member": "Ru(allyl)(CO)", "ωB97M-V": 13.2}, {"member": "Co(allyl)(CO)", "ωB97M-V": 12.8}, {"member": "Rh(allyl)(CO)", "ωB97M-V": 12.8}, {"member": "Ir(allyl)(CO)", "ωB97M-V": 13.4}]}]}